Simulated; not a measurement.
{"material": "amorphous SiO₂/largely crystalline HfO₂ with an oxide layer of 75% Tl and 25% La", "family": "dipole layers between amorphous silica and largely crystalline hafnia", "design": {"dopant": "Tl", "codopant": "La", "share": 25}, "added_cations_1e14_per_cm2": {"La": 1.81, "Tl": 5.44}, "method": "Learned potentials made this structure. NEP89 quenched the two films, and PET-MAD relaxed them, and then, with every mass set to 25 u, melted the middle of the stack at 5000 K, held it at 3200 K for 4.5 ps, cooled it to 1400 K in 9 ps and then to 100 K, and relaxed it. r²SCAN at 500 eV (PAW, Γ point, dipole correction) then relaxed it for up to 12 steps, towards 0.12 eV/Å. Atoms tagged 0 stayed where the potentials put them, and those tagged 2 moved as one body. The undoped stacks' and crystalline oxides' values were calculated beforehand in the DFT code, with the same PAW files. A threshold shift is the vacuum step of a blank, which is the same stack with a layer of HfO₂, less this stack's.", "check_against_measurements": "This method missed its check: for six elements, differences between mean shifts were 0.32 V off, where 0.25 was allowed and predicting no change gives 0.44. That supports a large change's direction, and not its size. The other quantities are unchecked. No measured shift was compared for Tl.", "limits": "There is no silicon channel, gate metal or fixed charge, and the layer was put at the interface by hand. The potentials have no explicit long-range electrostatics. PET-MAD's energies favour large dipoles more than r²SCAN's do, so it probably exaggerates differences between layers. The slab's free faces can set its gap. The melt's height is fixed by an assumed volume for each oxide, which the added thickness mostly repeats.", "note": "This is one small glass. Its step scatters from glass to glass by 0.6 to 1.2 V, depending on the layer, so only the mean of many is a prediction. A state's shares are as the DFT code divides it among the atoms, and another division would give other shares.", "zero_of_the_shifts": "The blank only adds HfO₂ to HfO₂, which should shift nothing, yet its vacuum step lies 0.26 ± 0.05 V from that of the stack with no layer, for an unknown cause. So the zero of these shifts is unsure by about that much, and those from the blank were mostly more negative than the measured ones.", "threshold_shift_of_all_cells_V": {"mean": -1.09, "standard_error": 0.087, "cells": 125, "mean_from_the_stack_with_no_layer": -0.82}, "r2SCAN": {"vacuum_step_hafnia_less_silica_eV": -0.53, "slab_gap_eV": 2.761, "highest_filled_state_shares": {"Si": 0.02, "O": 0.51, "Hf": 0.02, "Tl": 0.45, "La": 0.0}, "lowest_empty_state_shares": {"Si": 0.02, "O": 0.32, "Hf": 0.04, "Tl": 0.59, "La": 0.03}, "threshold_shift_V": -0.889, "largest_force_left_eV_per_angstrom": 0.105, "dopants": {"La": {"effective_coordination_number": 5.4, "oxygen_bond_angstrom": 2.427, "share_of_its_oxygens_on_Si": 0.4, "share_of_its_oxygens_on_Hf": 0.7}, "Tl": {"effective_coordination_number": 3.54, "oxygen_bond_angstrom": 2.646, "share_of_its_oxygens_on_Si": 0.74, "share_of_its_oxygens_on_Hf": 0.58}}, "Si_O_Si_bridges": 40, "oxygens_on_one_Si": 15, "O_O_bonds": 0}, "structure_from_the_learned_potentials": {"cell_angstrom": [10.5, 10.5, 29.0], "elements": "Si O O Si Si Si Si O O Si Si O Si O O O O O O Si O O Si O O O O Si O Si O Si O O O O O O Si O O O Si O Si O Si Si O Si O Si Si O O Si O O O O O O O Si O Si O O O O O O O O O Hf Hf Hf O O O Hf O Hf O Hf O Hf Hf Hf O O O Hf O O Hf Hf O O Hf Hf O O O Hf O O Hf O O Hf O O O O O Hf Hf O O Hf O O Hf O O Hf Hf O O O O O O O O O O O Hf O O O Tl Tl Tl O O O O Tl Tl O O La Tl La", "tags": "00011000001101010111011001100101111101110100111110001101111001001010101012121222221222212211211211212121112211121121212211221222211121121121112211111111111111", "positions_angstrom": [[0.76, 0.581, 5.824], [4.452, 4.374, 7.99], [8.65, 3.185, 6.714], [2.974, 3.419, 12.016], [9.308, 4.749, 10.434], [4.683, 7.5, 6.524], [5.706, 1.906, 5.917], [0.191, 9.733, 6.531], [2.17, 0.05, 5.172], [8.631, 1.666, 6.124], [5.968, 8.596, 9.917], [4.576, 7.822, 10.262], [9.533, 9.768, 7.674], [0.491, 5.767, 14.77], [4.379, 6.017, 5.911], [1.733, 6.75, 12.633], [1.183, 1.844, 6.75], [2.798, 0.804, 13.774], [8.038, 4.456, 11.216], [9.843, 6.13, 15.902], [5.341, 3.475, 5.652], [5.635, 9.953, 9.04], [5.967, 7.28, 16.588], [3.704, 10.429, 7.427], [3.813, 7.754, 7.88], [3.82, 10.154, 11.67], [3.058, 5.626, 14.825], [9.352, 4.511, 7.317], [2.787, 3.875, 6.014], [1.812, 5.594, 13.831], [4.206, 8.718, 5.534], [9.56, 5.016, 18.744], [10.257, 9.961, 9.151], [4.457, 7.916, 16.609], [9.835, 7.666, 16.443], [5.668, 0.589, 13.219], [7.197, 1.58, 5.374], [6.394, 9.257, 11.344], [3.576, 3.428, 9.109], [5.819, 5.713, 16.211], [8.646, 0.603, 7.367], [3.514, 4.096, 10.599], [1.56, 3.396, 6.961], [2.054, 3.38, 8.506], [3.225, 7.812, 9.378], [1.829, 4.252, 12.859], [1.142, 6.695, 11.127], [2.545, 0.55, 12.186], [2.255, 9.117, 9.475], [7.62, 7.162, 7.672], [9.89, 1.242, 5.131], [4.726, 0.668, 8.457], [5.216, 9.714, 12.469], [2.316, 2.026, 11.532], [8.622, 8.436, 7.67], [0.847, 9.423, 10.241], [6.981, 7.448, 9.225], [4.046, 1.852, 9.36], [4.189, 3.221, 13.03], [9.582, 4.357, 8.913], [0.354, 4.46, 6.682], [0.252, 8.012, 10.816], [4.675, 0.869, 5.197], [4.265, 4.461, 6.366], [1.187, 10.3, 11.574], [3.661, 10.243, 5.802], [0.11, 5.44, 11.008], [8.454, 5.859, 7.088], [2.287, 6.604, 9.969], [5.608, 1.663, 7.534], [6.956, 8.341, 15.917], [6.298, 7.531, 6.786], [2.558, 4.652, 19.257], [6.569, 1.51, 23.866], [0.066, 4.846, 20.047], [5.131, 1.509, 22.341], [4.423, 1.358, 17.933], [10.386, 5.005, 22.336], [6.243, 10.258, 22.054], [9.014, 5.004, 23.805], [3.717, 6.765, 21.861], [10.381, 1.509, 22.338], [8.412, 1.681, 16.755], [5.128, 8.511, 22.346], [3.715, 10.262, 21.858], [7.716, 10.258, 23.439], [8.975, 3.249, 21.853], [6.728, 3.126, 19.822], [7.719, 6.757, 23.439], [7.719, 3.254, 23.437], [6.279, 2.992, 14.614], [5.673, 3.092, 18.122], [3.757, 8.514, 23.818], [1.488, 3.079, 19.734], [8.765, 6.429, 18.942], [8.969, 6.759, 21.854], [4.365, 8.572, 18.589], [9.776, 8.326, 18.564], [1.317, 8.51, 23.866], [8.047, 1.466, 19.723], [2.466, 6.759, 23.443], [2.107, 6.633, 19.836], [6.252, 3.258, 22.045], [0.281, 1.376, 20.25], [10.076, 5.054, 17.18], [1.754, 10.274, 19.664], [1.002, 3.257, 22.046], [6.574, 5.005, 23.866], [9.556, 1.3, 18.367], [3.202, 10.155, 18.042], [8.393, 3.868, 18.766], [2.468, 3.257, 23.44], [8.25, 10.318, 14.656], [2.817, 8.582, 19.988], [0.995, 6.759, 22.053], [0.408, 10.202, 18.148], [0.993, 10.26, 22.052], [7.269, 10.37, 16.319], [2.464, 10.26, 23.442], [9.009, 8.509, 23.809], [6.286, 7.319, 18.203], [4.661, 1.838, 14.515], [3.759, 1.51, 23.815], [3.724, 3.256, 21.857], [7.014, 6.899, 19.99], [6.244, 6.76, 22.055], [1.322, 5.006, 23.866], [10.38, 8.51, 22.338], [5.135, 5.006, 22.342], [5.592, 8.505, 20.305], [5.44, 0.755, 16.106], [5.818, 10.214, 18.303], [8.965, 10.26, 21.852], [8.144, 8.568, 20.017], [3.773, 6.652, 18.744], [6.569, 8.508, 23.869], [2.839, 1.663, 19.396], [0.497, 2.718, 18.061], [1.316, 1.512, 23.867], [5.533, 1.472, 20.23], [7.03, 10.233, 19.903], [8.423, 9.937, 18.012], [3.763, 5.008, 23.811], [9.009, 1.504, 23.812], [3.097, 8.503, 14.697], [7.981, 1.56, 12.961], [0.11, 9.719, 15.166], [8.459, 5.65, 15.255], [5.086, 8.474, 13.454], [0.268, 8.711, 20.274], [3.581, 2.504, 16.372], [1.131, 2.491, 15.515], [7.825, 7.935, 13.609], [0.926, 7.062, 18.413], [6.151, 5.032, 20.268], [3.692, 5.03, 17.043], [5.925, 5.12, 13.005], [7.452, 3.872, 16.318]]}, "structure_after_r2SCAN": {"cell_angstrom": [10.5, 10.5, 29.0], "elements": "Si O O Si Si Si Si O O Si Si O Si O O O O O O Si O O Si O O O O Si O Si O Si O O O O O O Si O O O Si O Si O Si Si O Si O Si Si O O Si O O O O O O O Si O Si O O O O O O O O O Hf Hf Hf O O O Hf O Hf O Hf O Hf Hf Hf O O O Hf O O Hf Hf O O Hf Hf O O O Hf O O Hf O O Hf O O O O O Hf Hf O O Hf O O Hf O O Hf Hf O O O O O O O O O O O Hf O O O Tl Tl Tl O O O O Tl Tl O O La Tl La", "tags": "00011000001101010111011001100101111101110100111110001101111001001010101012121222221222212211211211212121112211121121212211221222211121121121112211111111111111", "positions_angstrom": [[0.76, 0.581, 5.824], [4.452, 4.374, 7.99], [8.65, 3.185, 6.714], [3.063, 3.277, 11.944], [9.391, 4.591, 10.475], [4.683, 7.5, 6.524], [5.706, 1.906, 5.917], [0.191, 9.733, 6.531], [2.17, 0.05, 5.172], [8.631, 1.666, 6.124], [5.964, 8.546, 9.868], [4.582, 7.763, 10.233], [9.533, 9.768, 7.674], [0.711, 5.675, 14.57], [4.379, 6.017, 5.911], [1.954, 6.625, 12.481], [1.183, 1.844, 6.75], [2.909, 0.658, 13.693], [8.193, 4.152, 11.299], [10.026, 5.917, 15.653], [5.341, 3.475, 5.652], [5.627, 9.928, 9.018], [6.237, 6.997, 16.275], [3.704, 10.429, 7.427], [3.813, 7.754, 7.88], [3.885, 10.052, 11.558], [3.29, 5.438, 14.624], [9.352, 4.511, 7.317], [2.787, 3.875, 6.014], [2.019, 5.459, 13.669], [4.206, 8.718, 5.534], [9.821, 4.689, 18.444], [10.256, 9.914, 9.157], [4.734, 7.634, 16.335], [9.982, 7.433, 16.218], [5.766, 0.407, 13.106], [7.197, 1.58, 5.374], [6.459, 9.153, 11.279], [3.585, 3.42, 9.088], [6.086, 5.439, 15.877], [8.646, 0.603, 7.367], [3.564, 4.054, 10.576], [1.56, 3.396, 6.961], [2.054, 3.38, 8.506], [3.226, 7.766, 9.362], [1.913, 4.104, 12.749], [1.21, 6.596, 11.05], [2.622, 0.432, 12.113], [2.254, 9.061, 9.455], [7.62, 7.162, 7.672], [9.89, 1.242, 5.131], [4.726, 0.668, 8.457], [5.253, 9.554, 12.388], [2.384, 1.898, 11.449], [8.622, 8.436, 7.67], [0.853, 9.345, 10.232], [6.979, 7.401, 9.2], [4.045, 1.846, 9.339], [4.284, 3.043, 12.932], [9.582, 4.357, 8.913], [0.354, 4.46, 6.682], [0.295, 7.913, 10.791], [4.675, 0.869, 5.197], [4.265, 4.461, 6.366], [1.225, 10.199, 11.568], [3.661, 10.243, 5.802], [0.166, 5.356, 11.002], [8.454, 5.859, 7.088], [2.287, 6.518, 9.827], [5.608, 1.663, 7.534], [7.2, 8.077, 15.601], [6.298, 7.531, 6.786], [2.813, 4.336, 18.99], [6.854, 1.168, 23.546], [0.329, 4.527, 19.741], [5.416, 1.167, 22.02], [4.715, 1.048, 17.751], [10.672, 4.663, 22.016], [6.528, 9.916, 21.734], [9.299, 4.662, 23.484], [4.002, 6.423, 21.541], [10.666, 1.167, 22.017], [8.675, 1.373, 16.471], [5.414, 8.169, 22.026], [4.0, 9.92, 21.538], [8.001, 9.916, 23.118], [9.26, 2.907, 21.533], [6.999, 2.81, 19.511], [8.004, 6.415, 23.119], [8.005, 2.912, 23.116], [6.429, 2.816, 14.413], [5.955, 2.822, 17.819], [4.043, 8.172, 23.498], [1.751, 2.762, 19.45], [9.029, 6.094, 18.659], [9.254, 6.417, 21.534], [4.636, 8.249, 18.304], [10.028, 8.016, 18.264], [1.602, 8.168, 23.545], [8.304, 1.144, 19.45], [2.751, 6.417, 23.123], [2.329, 6.347, 19.531], [6.537, 2.916, 21.725], [0.541, 1.041, 19.943], [10.267, 4.767, 16.864], [2.03, 9.944, 19.354], [1.288, 2.915, 21.725], [6.86, 4.663, 23.546], [9.814, 0.989, 18.092], [3.479, 9.852, 17.771], [8.671, 3.529, 18.481], [2.753, 2.915, 23.12], [8.405, 10.089, 14.335], [3.091, 8.267, 19.695], [1.28, 6.417, 21.732], [0.664, 9.879, 17.857], [1.278, 9.918, 21.732], [7.498, 10.103, 16.041], [2.749, 9.918, 23.122], [9.295, 8.167, 23.489], [6.574, 6.998, 17.885], [4.82, 1.671, 14.398], [4.044, 1.168, 23.495], [4.01, 2.914, 21.537], [7.286, 6.562, 19.68], [6.529, 6.418, 21.735], [1.608, 4.664, 23.546], [10.665, 8.168, 22.018], [5.42, 4.664, 22.022], [5.88, 8.17, 19.994], [5.698, 0.532, 15.896], [6.09, 9.876, 18.006], [9.251, 9.918, 21.532], [8.427, 8.224, 19.727], [4.031, 6.338, 18.473], [6.855, 8.166, 23.548], [3.089, 1.34, 19.137], [0.736, 2.431, 17.786], [1.602, 1.17, 23.547], [5.772, 1.148, 19.873], [7.322, 9.883, 19.59], [8.668, 9.644, 17.75], [4.048, 4.666, 23.49], [9.294, 1.162, 23.491], [3.192, 8.284, 14.658], [8.056, 1.27, 12.578], [0.314, 9.641, 14.95], [8.68, 5.424, 14.947], [5.084, 8.295, 13.324], [0.574, 8.328, 19.964], [3.788, 2.244, 16.214], [1.321, 2.354, 15.257], [8.087, 7.751, 13.304], [1.194, 6.737, 18.064], [6.421, 4.704, 19.958], [3.996, 4.707, 16.815], [5.988, 5.029, 12.968], [7.761, 3.594, 16.014]]}, "run_times": ["melt and quench of 2 cells with the learned potential PET-MAD, 64 runs (158 atoms): 2,806 to 4,915 s each on 4 vCPUs (AMD EPYC, Intel Xeon).", "r²SCAN relaxation, 125 runs (158 atoms): 82 to 870 s each on 16 vCPUs (AMD EPYC, Intel Xeon).", "HSE06 single point, 4 runs (158 atoms): 416 to 994 s each on 16 vCPUs (AMD EPYC, Intel Xeon)."]}